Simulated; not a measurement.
{"formula": "Cu2MgSnTe4", "space_group": "I-42m", "property": "point defect", "of": {"defect": "N on Te's site"}, "method": {"name": "DD-RSH-CAM supercell at one k-point, with the atoms held where r²SCAN+rVV10 left them after a search in PBEsol, and corrected for its size", "program": "VASP 6.6.1, with our DFT code for the band gap and the permittivities, and pydefect 0.10.1 for the correction", "known_error": "Four deep acceptors' levels were 0.4 to 1.2 eV deeper than measured."}, "notes": ["Those differ slightly, which adds to the error of any difference between the runs, and can by itself fail a check.", "Charges from +1 to −1 were calculated, in a supercell of 48 atoms whose images lie 11.6 Å apart. There, at one mean-value k-point, away from Γ, VASP relaxed eight defect structures with PBEsol, and then, with r²SCAN+rVV10, the best at each charge that the defect held. A relaxation stops, often at its first step in the second functional, once it is predicted to gain under 4 meV more in the first or 8 meV in the second, and that gain is counted. One that runs out of steps may have up to 50 meV left. The size correction (after Kumagai and Oba) uses a static permittivity of 11.1 to 12.1 by axis, from our DFT code's perturbation theory with r²SCAN. That functional gives this crystal a direct gap of only 0.41 eV, so the permittivity is a rough one, from a coarse k-mesh that avoids the points of high symmetry.", "Only the nearest neighbours are listed, so longer bonds may be left out.", "A shallow level's depth isn't the hybrid's own, since the model takes its mass and permittivity from the study in r²SCAN.", "The remaining notes are on the crystal's structure and ground state.", "The ground state's two gaps alone don't show whether spin–orbit coupling has inverted the bands.", "r²SCAN+rVV10 puts Cu's and Ag's filled d levels too high, so such a compound's gap is typically 0.6 to 1.1 eV too narrow, and can close.", "With spin–orbit coupling a gap in r²SCAN+rVV10 is usually too narrow, unless the bands are inverted, so it needn't be nearer the real one than the gap without."], "caution": "Some of these results are doubtful; see the notes after them.", "values": {"host_band_gap_eV": 1.16, "stable_charges": [0, -1], "transition_levels": [{"charges": "0/-1", "above_valence_band_eV": 0.06, "below_conduction_band_eV": 1.11, "kind": "shallow acceptor"}]}, "structure": {"cell": {"a": 6.197, "c": 12.299}, "sites": [["Cu", "4d", 0, 0.5, 0.25], ["Mg", "2a", 0, 0, 0], ["Sn", "2b", 0, 0, 0.5], ["Te", "8i", 0.2497, 0.2497, 0.1405]], "relaxed_in": "r²SCAN+rVV10", "starting_structure": "a calculated one from the Open Quantum Materials Database"}, "ground_state": {"method": "r²SCAN+rVV10", "program": "our DFT code", "energy_above_hull_meV_per_atom": 28, "magnetic_order": "none"}, "notes_on_the_results": {"notes": ["VASP then ran DD-RSH-CAM on two of the defect's structures and on the perfect cell, with the atoms held. Those are the states that were stable in r²SCAN or might become so, and the hybrid hasn't tested any other charge. The valence-band top is the perfect cell's highest level, moved by r²SCAN's step from its k-point to the true top, and the gap of 1.2 eV is DD-RSH-CAM's by our DFT code. These values leave out spin–orbit coupling, which narrows the ground state's gap by 0.16 eV. DD-RSH-CAM's share of exact exchange falls from 100% at short range to 8% at long range, which is the inverse of the crystal's electronic permittivity, and is half way between at 0.4 Å. In our tests DD-RSH-CAM gives Cu₂O its measured gap, but makes those of CuCl, CuBr and CuI 0.5 to 0.8 eV too wide.", "As the Fermi level rises through the gap, the defect's charge goes from 0 to −1. (0/−1) is shallow: no deeper state of its hole was found, and a hydrogen-like model with a calculated band mass of 0.53 free-electron masses binds it by roughly 0.055 eV. No positive state was found to be stable in the gap.", "Counting from the valence-band top, the study from r²SCAN+rVV10's energies, in HSE06's gap of 0.9 eV, has (0/−1) shallow, about 0.055 eV from the valence-band top by a hydrogen-like model.", "At a charge of −1, it has 2 Cu at 1.95 Å, 1 Mg at 2.04 Å and 1 Sn at 2.08 Å, where Te had 2 Cu at 2.57 Å, 1 Mg at 2.79 Å and 1 Sn at 2.79 Å, and lies 0.3 Å off the site, and 2 Cu atoms have moved 0.8 Å towards the defect's site.", "In DD-RSH-CAM some of the charge is in a band at a charge of 0, so that state is left out.", "At a charge of −1, DD-RSH-CAM leaves a force of 1.1 eV/Å, net of any in the perfect cell, on an atom, so that state might gain up to some tenths of an eV by relaxing.", "These further numbers aren't settled. A state at a charge of 0 isn't counted, since some of the charge is in a band. If it is counted, then by DD-RSH-CAM's own states, at 0 and −1, (0/−1) lies 0.07 eV above the valence-band top. The energy of so spread a hole depends on the cell. At its one k-point, the perfect crystal's highest filled level lies 0.12 eV below the valence-band top, and the hole gains up to 0.14 eV by exchange with itself."]}, "run_times": {"this_property": ["Our DFT code, r²SCAN DFPT permittivity and Born charges with their ground state (8 atoms, 144 k-points, 10×10×10 k-mesh for the density and further k-points of its own for the field's response): 90 s on 16 vCPUs (AMD EPYC).", "Our DFT code, RPA@r²SCAN dielectric matrix at one q-point with its ground state (8 atoms, 4 k-points, 985 empty bands, 150 eV screening cutoff): 16 s on 16 vCPUs (AMD EPYC).", "Our DFT code, DD-RSH-CAM single point (8 atoms, 75 k-points): 39 s on 16 vCPUs (AMD EPYC).", "Our DFT code, DD-RSH-CAM's screened stand-in single point with band energies (8 atoms, 75 k-points, bands at 2 k-points): 1.9 min on 16 vCPUs (AMD EPYC).", "Our DFT code, r²SCAN single point, 2 runs (8 atoms): 11 s (144 k-points) and 16 s (36 k-points) on 4 vCPUs (AMD EPYC).", "Our DFT code, r²SCAN single point with band energies, 3 runs (8 atoms): from 10 s (75 k-points, bands at 4 k-points) to 23 s (5×5×5 k-mesh, bands at 61 k-points) on 4 vCPUs (AMD EPYC), summing to 47 s.", "Our DFT code, HSE06 single point with band energies (8 atoms, 75 k-points, bands at 2 k-points): 76 s on 16 vCPUs (AMD EPYC).", "Our DFT code, HSE06 single point (8 atoms, 75 k-points): 31 s on 16 vCPUs (AMD EPYC).", "Our DFT code, r²SCAN DFPT permittivity and Born charges with their ground state (8 atoms, 32 k-points): 6.8 min on 4 vCPUs (AMD EPYC).", "Our DFT code, r²SCAN DFPT Γ-point phonons with their ground state (8 atoms, 32 k-points): 30 min on 4 vCPUs (AMD EPYC).", "pydefect, finite-size charge corrections, 8 runs: 2 to 3 s each on 4 vCPUs (AMD EPYC), summing to 22 s.", "Its runs, timed or not, include those on the perfect crystal, and the semilocal search for the defect's structures."]}}